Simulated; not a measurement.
{"formula": "SrRhBi2", "space_group": "P4/nmm", "property": "magnetic moments under pressure", "method": {"name": "r²SCAN+rVV10, from cells of slightly less and more volume with the shape and atoms relaxed, at 0 K", "program": "dft", "known_error": "In our tests of r²SCAN on three strongly magnetic metals, the net moment's fall with pressure was within 12% of the measured one in two of them, but three times too small in YFe₂, and in 29 crystals whose d ln m/d ln V was 1 or more, another meta-GGA found no magnetic order in half, and typically differed by a factor of two in the rest."}, "notes": ["The values leave out spin–orbit coupling.", "The remaining notes are on the crystal's structure and ground state.", "The magnetic orders were compared without spin–orbit coupling, which is strong on Rh, and can change which is lowest."], "caution": "Some of these results are doubtful; see the notes after them.", "values": {"log_moment_slope_with_log_volume": 0.76, "hydrostatic_bulk_modulus_GPa": 47.9}, "structure": {"origin_choice": 2, "cell": {"a": 4.582, "c": 10.523}, "sites": [["Sr", "2c", 0.25, 0.25, 0.2465], ["Rh", "2a", 0.75, 0.25, 0], ["Bi", "2b", 0.75, 0.25, 0.5], ["Bi", "2c", 0.25, 0.25, 0.8627]], "relaxed_in": "r²SCAN+rVV10", "starting_structure": "a calculated one from the Alexandria database"}, "ground_state": {"method": "r²SCAN+rVV10", "program": "dft", "energy_above_hull_meV_per_atom": 33, "magnetic_order": "ferromagnetic", "kind_of_order_is_decided_in_this_method": false}, "notes_on_the_results": {"notes": ["With 2% less and more volume (steps of 0.02 in ln V), and the shape and atoms relaxed, in the same magnetic order, the pressure changes by +1.00 and −0.91 GPa, which is a bulk modulus of 47.9 GPa. Each 1% of volume changes a by 0.23% and c by 0.54%.", "The integral of the spin density's size, which is 0.11 μB per atom, changes by −1.60% when squeezed and by +1.45% when stretched, so d ln m/d ln V is 0.76. The net moment changes by −0.008 and +0.008 μB per formula unit.", "Its elastic constants didn't settle whether the structure is mechanically stable, and these results are for it with its symmetry kept.", "The remaining notes are on the crystal's structure and ground state.", "The magnetic order is undecided, since the lowest states are too close to rank with confidence. DFT often gives a metal weak moments that the real one lacks, so this one's may not be real."]}, "run_times": {"this_property": ["r²SCAN+rVV10 relaxation in a fixed cell, 5 runs (8 atoms, 384 k-points, spin-polarised): from 10 s to 44 s (both of those: 3 steps) on 16 vCPUs, summing to 2.6 min."]}}